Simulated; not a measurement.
{"formula": "BaBiBS4", "space_group": "C2/m", "property": "Seebeck coefficient against doping and temperature", "of": {"carriers": "electrons"}, "method": {"name": "Boltzmann equation at a constant relaxation time, on r²SCAN's bands with spin–orbit coupling", "program": "The DFT code and BoltzTraP2 26.3.1"}, "notes": ["BoltzTraP2 interpolated the bands from 368 k-points that symmetry leaves distinct, and misses further points near the edges by about 1 meV.", "Each mass is that of one parabolic band with as many electrons and the same conductivity or Seebeck coefficient.", "While one sign of carrier conducts, the coefficient depends on how the relaxation time changes with energy, and not on its length. The second set of values has scattering in proportion to the density of states, which in doped crystals missed measurements by more, nearly always falling short, and sometimes had the wrong sign.", "The highest power factor is sought among the dopings of 10¹⁷ to 10²¹ per cm³ that give the coefficient the carriers' own sign, and leave the Fermi level within 0.5 eV of the gap.", "Doping only moves the Fermi level in the static crystal's bands, which is crude at 10²¹ per cm³. Phonon drag and polarons are left out, and whether the crystal can be so doped or so heated isn't calculated.", "The remaining notes are on the crystal's structure and ground state.", "Without spin–orbit coupling, the gap in r²SCAN of a compound of Pb, Bi or Po can be far wider than the real one, as it is in PbTe and Bi₂Te₃.", "With spin–orbit coupling a gap in r²SCAN is usually too narrow, so it needn't be nearer the real one than the gap without."], "caution": "Some of these results are doubtful; see the notes after them.", "values": {"net_doping_per_cm3": [1e+18, 1e+19, 1e+20, 1e+21], "seebeck_coefficient_microvolt_per_K": {"300 K": [-649, -450, -252, -74], "600 K": [-709, -511, -313, -121], "900 K": [-740, -542, -343, -144]}, "seebeck_coefficient_with_scattering_by_density_of_states_microvolt_per_K": {"300 K": [-652, -454, -256, -36], "600 K": [-692, -494, -294, -92], "900 K": [-718, -520, -320, -120]}, "seebeck_coefficient_by_axis_microvolt_per_K": {"best conducting": {"300 K": [-651, -453, -254, -73], "600 K": [-708, -510, -311, -118], "900 K": [-737, -539, -340, -140]}, "second": {"300 K": [-588, -390, -192, -154], "600 K": [-745, -548, -358, -214], "900 K": [-808, -609, -413, -216]}, "third": {"300 K": [-629, -431, -233, -83], "600 K": [-712, -514, -318, -142], "900 K": [-768, -569, -372, -187]}}, "conductivity_over_relaxation_time_1e18_per_ohm_m_s": {"300 K": [0.033, 0.33, 3.2, 30], "600 K": [0.031, 0.31, 3.0, 29], "900 K": [0.028, 0.28, 2.8, 26]}, "conductivity_over_relaxation_time_by_axis_1e18_per_ohm_m_s": {"best conducting": {"300 K": [0.094, 0.94, 9.3, 88], "600 K": [0.088, 0.88, 8.8, 82], "900 K": [0.08, 0.8, 8.0, 73]}, "second": {"300 K": [0.003, 0.03, 0.27, 1.5], "600 K": [0.0024, 0.024, 0.24, 2.8], "900 K": [0.0029, 0.029, 0.29, 3.4]}, "third": {"300 K": [0.00084, 0.0084, 0.08, 0.65], "600 K": [0.00073, 0.0073, 0.072, 0.68], "900 K": [0.00071, 0.0071, 0.071, 0.71]}}, "fermi_level_above_the_conduction_band_bottom_eV": {"300 K": [-0.14, -0.08, -0.02, 0.1], "600 K": [-0.32, -0.2, -0.08, 0.09], "900 K": [-0.52, -0.34, -0.16, 0.06]}, "conductivity_mass_in_electron_masses": {"300 K": [0.87, 0.87, 0.87, 0.93], "600 K": [0.92, 0.92, 0.93, 0.99], "900 K": [1.0, 1.0, 1.0, 1.1]}, "seebeck_mass_in_electron_masses": {"300 K": [3.3, 3.3, 3.2, 2.6], "600 K": [2.7, 2.7, 2.6, 2.3], "900 K": [2.2, 2.2, 2.2, 1.9]}, "highest_power_factor_over_relaxation_time_1e10_W_per_m_K2_s": {"300 K": 24, "600 K": 46, "900 K": 57}, "doping_at_that_power_factor_per_cm3": {"300 K": 2e+20, "600 K": 5e+20, "900 K": 6e+20}, "seebeck_coefficient_at_that_power_factor_microvolt_per_K": {"300 K": -175, "600 K": -170, "900 K": -184}, "gap_of_these_bands_eV": 2.02}, "structure": {"cell": {"a": 15.173, "b": 6.269, "c": 7.676, "beta": 101.29}, "sites": [["Ba", "4i", 0.1805, 0, 0.1905], ["Bi", "4i", 0.4515, 0, 0.2419], ["B", "4i", 0.1041, 0, 0.656], ["S", "4i", 0.0348, 0, 0.82], ["S", "4i", 0.3397, 0, 0.9546], ["S", "8j", 0.1395, 0.2477, 0.5708]], "relaxed_in": "r²SCAN", "starting_structure": "a measured one from the Crystallography Open Database"}, "ground_state": {"method": "r²SCAN", "program": "dft", "energy_above_hull_meV_per_atom": 0, "magnetic_order": "none"}, "notes_on_the_results": {"notes": ["The bands have a gap of 2.02 eV, against a gap of 2.34 eV without spin–orbit coupling.", "Within 0.3 eV of their bottom, the conduction bands have minima at a point near k = (0, 0.5, 0.5) (2 valleys), at the zone-boundary point k = (0.5, 0.5, 0) (one valley, 0.11 eV higher), at the zone-boundary point k = (0, 0, 0.5) (one valley, 0.12 eV higher) and at the zone-boundary point k = (1, 0, 0) (one valley, 0.17 eV higher). Here k is in the reciprocal axes of the conventional cell. Valleys with a barrier of under 15 meV between them count as one.", "The values without an axis are for grains of all orientations side by side. In so low a symmetry the axes are the conductivity's principal ones, which are found anew at each doping and temperature. It can conduct under 5% as well along the second and along the third as it does at best, so the coefficient there is of little use."], "on_the_method": {"known_error": "In our only tests with gaps over 1 eV in r²SCAN, on three oxides and TiCoSb, whose gaps reach 2.2 eV, it fell short of all 14 measured coefficients, typically by a third."}}, "run_times": {"this_property": ["r²SCAN+SOC single point with band energies, 3 runs (14 atoms, 30 k-points): from 25 s (bands at 32 k-points) to 2.6 min (bands at 229 k-points) on 16 vCPUs, summing to 4.2 min.", "BoltzTraP2, band interpolation and Boltzmann transport (14 atoms, 12 bands, 368 irreducible k-points): 6 s on 4 vCPUs (AMD EPYC).", "BoltzTraP2, band interpolation and search for valleys (14 atoms, 12 bands, 368 irreducible k-points): 3 s on 4 vCPUs (AMD EPYC).", "Together these used 68 vCPU-minutes."]}}